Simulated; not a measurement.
{"formula": "CH2N5Rb", "space_group": "Pnma", "property": "orbital make-up of the electronic states", "method": {"name": "r²SCAN+rVV10, with Löwdin's projections of the states", "program": "our DFT code", "known_error": "In our tests on 61 crystals, our DFT code and VASP agreed within 0.05 eV on a centre and 1 point on a share nine times in ten, but another choice of orbitals often changes a share by 10 to 60% of itself, and typically moves a centre by 0.1 eV, or by 0.3 for an early metal's d and 0.7 for a metal's p."}, "notes": ["Our DFT code projects the states on free atoms' orbitals, made orthogonal by Löwdin's method, and our own script averages over energy, so counts and shares are approximate.", "A shell's centre is the mean energy of the middle 80% of its filled states, over all its element's atoms, and its marks are the means around their 10% and 90% points. Its count includes its share of the bonds, so a formally empty shell has one too.", "Energies are from the valence-band top, and states are counted down to −12 eV, or −17 for Rb 4p. A shell may have gaps between its marks, so its centre is a mean and needn't be a level. Weight in a distant band can pull a mark far out, and the centre too.", "The shares of the highest filled and the lowest empty state are means over any states that are degenerate with them. Those within 0.3 eV can differ, since a flatter band nearby can outweigh that state.", "The rest of the states lies in shells that aren't named, such as most elements' outer s, or in no orbital, as between the atoms. Most metals' empty p shells aren't projected on, so their neighbours' counts and shares take in part of that weight.", "These states are calculated without spin–orbit coupling, which would split Rb 4p.", "The remaining notes are on the crystal's structure and ground state.", "The gap in r²SCAN+rVV10 is typically 20 to 30% too narrow, by our tests."], "caution": "Some of these results are doubtful; see the notes after them.", "values": {"filled_shells": {"Rb 4p": {"electrons_per_atom": 6.0, "centre_eV": -9.45, "lower_mark_eV": -9.8, "upper_mark_eV": -9.2}, "C 2p": {"electrons_per_atom": 2.1, "centre_eV": -6.1, "lower_mark_eV": -10.8, "upper_mark_eV": -1.3}, "N 2p": {"electrons_per_atom": 3.6, "centre_eV": -4.14, "lower_mark_eV": -9.7, "upper_mark_eV": -0.8}, "H 1s": {"electrons_per_atom": 0.5, "centre_eV": -7.28, "lower_mark_eV": -10.3, "upper_mark_eV": -5.1}}, "shares_within_0.3_eV_of_the_valence_band_top_percent": {"N 2p": 88, "C 2p": 8, "the rest": 4}, "shares_within_0.3_eV_of_the_conduction_band_bottom_percent": {"N 2p": 92, "the rest": 8}, "shares_of_the_highest_filled_state_percent": {"N 2p": 87, "C 2p": 9, "the rest": 4}, "shares_of_the_lowest_empty_state_percent": {"N 2p": 91, "the rest": 9}}, "structure": {"cell": {"a": 7.227, "b": 6.769, "c": 8.946}, "sites": [["Rb", "4c", 0.0171, 0.25, 0.2005], ["C", "4c", 0.2178, 0.25, 0.7397], ["N", "4c", 0.2353, 0.25, 0.8923], ["N", "8d", 0.1842, 0.1539, 0.5155], ["N", "8d", 0.2051, 0.0859, 0.6563], ["H", "8d", 0.205, 0.6239, 0.4311]], "relaxed_in": "r²SCAN+rVV10", "starting_structure": "a calculated one from the Materials Project"}, "ground_state": {"method": "r²SCAN+rVV10", "program": "our DFT code", "energy_above_hull_meV_per_atom": 85, "magnetic_order": "none"}, "notes_on_the_results": {"notes": ["What a shell has below the lowest energy that is counted, as in the 2s bands of N, O and F, is left out, so its count can be short. That limit may run through a band here, so the marks and centres of C 2p and H 1s may depend on it.", "The highest energy at which Rb 4p holds most of the states is −9.14 eV, and the next band begins 1.25 eV above that."]}, "run_times": {"this_property": ["Our DFT code, r²SCAN+rVV10 single point with density of states (36 atoms, 48 k-points, 448-point k-mesh for the density of states): 62 s on 16 vCPUs (Intel Xeon)."]}}